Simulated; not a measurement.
{"formula": "Ba2GeSb4S10", "space_group": "P4_2/mbc", "property": "point defect", "of": {"defect": "Al on Ge's site"}, "method": {"name": "HSE06 supercell at one k-point, with the atoms held where r²SCAN+rVV10 left them after a search in PBEsol, and corrected for its size", "program": "VASP 6.6.1, with our DFT code for the band gap and the permittivities, and pydefect 0.10.1 for the correction"}, "notes": ["Charges from +1 to −1 were calculated, in a supercell of 68 atoms whose images lie 11.4 Å apart. There, at one mean-value k-point, away from Γ, VASP relaxed ten defect structures with PBEsol, and then, with r²SCAN+rVV10, the best at each charge that the defect held. A relaxation stops, often at its first step in the second functional, once it is predicted to gain under 4 meV more in the first or 8 meV in the second, and that gain is counted. One that runs out of steps may have up to 50 meV left. The size correction (after Kumagai and Oba) uses a static permittivity of 18 to 26 by axis.", "VASP then ran HSE06 on three of the defect's structures and on the perfect cell, with the atoms held. Those are the states that were stable in r²SCAN or might become so, and the hybrid hasn't tested any other charge. The valence-band top is the perfect cell's highest level, moved by r²SCAN's step from its k-point to the true top, and the gap of 1.9 eV is HSE06's by our DFT code. These values leave out spin–orbit coupling, which hardly changes the ground state's gap.", "This Al has no valence electron left to give once the defect's charge is −1, so at +1 the further holes are on the host's atoms. Only the nearest neighbours are listed, so longer bonds may be left out.", "The remaining notes are on the crystal's structure and ground state.", "The gap in r²SCAN+rVV10 is typically 20 to 30% too narrow, by our tests."], "caution": "Some of these results are doubtful; see the notes after them.", "structure": {"cell": {"a": 11.393, "c": 13.569}, "sites": [["Ba", "8g", 0.2334, 0.7334, 0.25], ["Ge", "4b", 0, 0, 0.25], ["Sb", "8h", 0.039, 0.845, 0], ["Sb", "8h", 0.1309, 0.4126, 0], ["S", "8h", 0.2306, 0.7437, 0], ["S", "16i", 0.0192, 0.1531, 0.3492], ["S", "16i", 0.021, 0.3185, 0.1335]], "relaxed_in": "r²SCAN+rVV10", "starting_structure": "a measured one from the Crystallography Open Database"}, "values": {"host_band_gap_eV": 1.85, "stable_charges": [1, 0, -1], "transition_levels": [{"charges": "+1/0", "above_valence_band_eV": 0.0, "below_conduction_band_eV": 1.85}, {"charges": "0/-1", "above_valence_band_eV": 0.03, "below_conduction_band_eV": 1.83, "kind": "shallow acceptor"}]}, "ground_state": {"method": "r²SCAN+rVV10", "program": "our DFT code", "energy_above_hull_meV_per_atom": 0, "magnetic_order": "none"}, "notes_on_the_results": {"notes": ["As the Fermi level rises through the gap, the defect's charge goes from +1 to 0, then −1. (+1/0) lies 0.00 eV above the valence-band top and 1.85 eV below the conduction-band bottom. (0/−1) is shallow: no deeper state of its hole was found, and a hydrogen-like model with a calculated band mass of 0.88 free-electron masses binds it by roughly 0.029 eV.", "Counting from the valence-band top, the study from r²SCAN+rVV10's energies, in the same gap, has (0/−1) shallow, about 0.029 eV from the valence-band top by a hydrogen-like model.", "At a charge of −1, it has 4 S at 2.24 Å, where Ge had 4 S at 2.21 Å. At a charge of +1, it has 4 S at 2.16 to 2.28 Å, where Ge had 4 S at 2.21 Å, and lies 0.6 Å off the site, and 2 S atoms have moved 0.7 to 0.9 Å off their sites, and two S have formed a bond of 2.15 Å.", "In HSE06 some of the charge is in a band at a charge of 0, so that state is left out.", "These further numbers aren't settled. A state at a charge of 0 isn't counted, since some of the charge is in a band. If it is counted, then by HSE06's own states, at +1, 0 and −1, (0/−1) lies 0.05 eV above the valence-band top. The energy of so spread a hole depends on the cell. At its one k-point, the perfect crystal's highest filled level lies 0.13 eV below the valence-band top, and the hole gains up to 0.07 eV by exchange with itself.", "A shallow level's depth isn't the hybrid's own, since the model takes its mass and permittivity from the study in r²SCAN. The level (+1/0) lies so near the valence-band top that the charge +1 may not be stable."], "on_the_method": {"known_error": "Only two deep acceptors' levels were checked, which were 0.06 and 0.13 eV deeper than measured."}}, "run_times": {"this_property": ["Our DFT code, r²SCAN single point, 2 runs (68 atoms): 13 s (8 k-points) and 27 s (36 k-points) on 16 vCPUs (AMD EPYC).", "Our DFT code, r²SCAN single point with band energies, 3 runs (68 atoms): from 19 s (8 k-points, bands at 3 k-points) to 44 s (8 k-points, bands at 21 k-points) on 16 vCPUs (AMD EPYC), summing to 94 s.", "Our DFT code, HSE06 single point (68 atoms, 2 k-points): 6.5 min on 32 vCPUs (AMD EPYC).", "Our DFT code, r²SCAN DFPT Γ-point phonons, permittivity and Born charges with their ground state (68 atoms, 3×3×3 k-mesh, further k-points of its own for the field's response): 12 min on 16 vCPUs (AMD EPYC).", "pydefect, finite-size charge corrections, 14 runs: 2 to 3 s each on 4 vCPUs, summing to 34 s.", "Its runs, timed or not, include those on the perfect crystal, and the semilocal search for the defect's structures."]}}